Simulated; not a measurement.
{"formula": "UN2", "space_group": "Fm-3m", "property": "electronic permittivity and Born charges", "method": {"name": "HSE06 perturbation theory, with the ions held, on the structure from r²SCAN", "program": "dft", "known_error": "In our tests of HSE06 on 19 crystals without moments, the electronic permittivity was typically 2% from the measured one, and at worst 35% too low, but no tested crystal had Pa or a heavier actinide."}, "notes": ["The indices and the reflectance, at normal incidence, hold well below the gap and above the vibrations, and the polarisability is by Clausius and Mossotti's relation.", "The structure's stability wasn't tested in HSE06.", "The values leave out spin–orbit coupling.", "The remaining notes are on the crystal's structure and ground state.", "In our tests against measurement, r²SCAN bound U₂N₃ too strongly, by 0.12 to 0.15 eV per atom, though it had UN's formation energy right."], "caution": "Some of these results are doubtful; see the notes after them.", "structure": {"cell": {"a": 5.264}, "sites": [["U", "4a", 0, 0, 0], ["N", "8c", 0.25, 0.25, 0.25]], "relaxed_in": "r²SCAN", "starting_structure": "a measured one from the Crystallography Open Database"}, "values": {"electronic_permittivity": 14.9, "refractive_index": 3.86, "principal_refractive_indices": [3.856, 3.856, 3.856], "birefringence": 0.0, "reflectance_below_the_gap": 0.346, "electronic_polarisability_Å3_per_formula_unit": 7.16, "electronic_permittivity_tensor": [[14.9, 0, 0], [0, 14.9, 0], [0, 0, 14.9]], "born_charges_e": [{"site": "U", "mean": 9.1}, {"site": "N", "mean": -4.55}]}, "ground_state": {"method": "r²SCAN", "program": "dft", "energy_above_hull_meV_per_atom": 0, "magnetic_order": "none"}, "notes_on_the_results": {"notes": ["Where the gap without exact exchange is narrow or closed, as it is here, HSE06's electronic permittivity can be far off.", "The remaining notes are on the crystal's structure and ground state.", "At its size, the gap in r²SCAN is typically 20 to 40% too narrow, by our tests, and can be under half the real one."]}, "run_times": {"this_property": ["HSE06 single point (3 atoms, 6×6×6 k-mesh): 8 s on 16 vCPUs (AMD EPYC).", "HSE06 DFPT permittivity and Born charges with their ground state (3 atoms, 6×6×6 k-mesh, 6×6×6 k-mesh for the field's response in a reduced basis, 10×10×10 k-mesh for the sum of the electric susceptibility, 4×4×4 k-mesh for the exact exchange in that response): 45 s on 16 vCPUs (AMD EPYC).", "Together these used 14 vCPU-minutes."]}}